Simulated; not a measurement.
{"molecule": "SbH", "what": "The cross section and rate for the ionisation of antimony monohydride by electrons, with its polarisability, in the gas", "formula": "HSb", "about": "Each species is calculated as one molecule in vacuum, in its lowest form found. Molecules are chosen to fill series, and some have never been made.", "series": ["The ions of MH, in the gas", "The ions of SbX, in the gas", "The ions of SbHₙ, in the gas", "The ions of SbHMeₙ, in the gas", "The ions of SbHFₙ, in the gas", "The ions of SbHClₙ, in the gas", "The ions of SbHBrₙ, in the gas"], "method": {"structure": "The lowest form found of the neutral, a triplet, from starts that the learned potential OrbMol-v2 proposed. It was relaxed in ωB97X-D3(BJ), in PySCF.", "cross_section": "The binary-encounter-Bethe (BEB) model of Kim and Rudd (Phys. Rev. A 50, 3954), a formula with no fitted constant, on the binding and kinetic energies of Hartree–Fock orbitals from PySCF 2.15.1. Those are in def2-TZVP. The level with the largest share (93%) of the orbital that ωB97X-D3(BJ)'s ion lacks is moved to ωB97M-V's vertical ionisation energy, as is any that lies above that, and the others keep Hartree–Fock's energies, which are often too deep. The rates depend strongly on those levels, so they're rougher than the peak. It's the total over all the ions that a collision gives, but leaves out excitation followed by autoionisation. Orbitals of like energies are listed together. Atoms beyond Ne have that basis uncontracted, and SBKJC core potentials, after Huo and Kim (Chem. Phys. Lett. 319, 576). Ionisation from those cores is left out.", "on_G₀W₀'s_levels": "The same sum, on ωB97X-D3(BJ)'s orbitals in that basis, with their binding energies from PySCF's G₀W₀ (density-fitted, by analytic continuation), and with no level moved. Each estimates a band of the photoelectron spectrum, without spin–orbit coupling, though beyond about 20 eV a real band often breaks up into satellites. Levels that DFT puts deeper than 40 eV only keep DFT's energies, and are marked so. A level's make-up is Löwdin's, in the free atoms' orbitals. Each spin has levels of its own, which only roughly stand for the ion's multiplets.", "dipole_and_polarisability": "ωB97M-V without its VV10 term, in PySCF, with all electrons in x2c-TZVPPall and diffuse functions. The polarisability is the electronic part alone, from the dipole in small static fields."}, "checks_against_measurements": ["On 13 measured peak cross sections of main-group molecules (etchants, CO2 and halides of Si, Ga, Ge and Sn), BEB on Hartree–Fock's levels is off by a mean of 1.54 Å² (20.6%), and it misses the limits that were set beforehand (20% in values, 50% in their differences, and 85% of those with the right sign). Its mean signed error is -9.8%, and its largest is 3.71 Å². Its differences between related molecules are 38% off, and 10 of the 11 that are clearly not zero have the right sign. On those 13, BEB on G₀W₀'s levels is off by 22.7%, and misses the limits too. On 7 more (alcohols, oxides of nitrogen and C2H2), which are too few to judge, the two are off by 12.5% and 20.6%, or 16.1% and 19.5% with a rough value for SiMe4.", "The rates, and the cross sections away from the peak, aren't checked.", "On 240 measured photoelectron bands up to 20 eV, of 50 small closed-shell molecules with no metal (matched in order), G₀W₀ is off by a mean of 0.24 eV (1.6%) and at most 1.0 eV, which passes the limit of 3% that was set beforehand. On 58 measured first bands of closed shells, many with heavy atoms, G₀W₀ is off by a mean of 0.15 eV (1.3%) and at most 0.5 eV, which passes the limit of 3% that was set beforehand. Radicals' aren't checked.", "On 16 measured polarisabilities (of hydrides, halides, three metallocenes and OsO4), ωB97M-V is off by a mean of 0.31 Å³ (3.6%), which passes the limit of 6% that was set beforehand, as do its trends. It had no case like this one, so this counts as unchecked."], "vertical_ionisation_energy_eV": {"ωB97M-V": 8.57, "PBE0-D3(BJ)": 8.71, "r²SCAN-D4": 8.84, "B2GP-PLYP-D3(BJ)": 8.58, "CCSD(T)": 8.62}, "Hartree–Fock_orbitals_[binding_eV,kinetic_eV,electrons]": [[9.0, 9.5, 2, "moved to the ionisation energy"], [10.7, 11.1, 1], [11.5, 11.7, 1], [17.0, 8.7, 1], [20.3, 7.5, 1]], "BEB_cross_section_Å²": {"10 eV": 0.497, "12 eV": 1.3, "15 eV": 2.53, "20 eV": 3.95, "30 eV": 5.41, "50 eV": 5.89, "70 eV": 5.58, "100 eV": 4.94, "200 eV": 3.44, "500 eV": 1.83, "1000 eV": 1.06}, "its_peak": {"eV": 46, "Å²": 5.91}, "BEB_rate_coefficient_for_Maxwellian_electrons_m³_per_s": {"kT = 2 eV": {"value": 6.1e-16, "with_the_methods'_highest_and_lowest_ionisation_energies": [5.2e-16, 6.1e-16]}, "kT = 3 eV": {"value": 3.5e-15, "with_the_methods'_highest_and_lowest_ionisation_energies": [3.2e-15, 3.5e-15]}, "kT = 5 eV": {"value": 1.6e-14, "with_the_methods'_highest_and_lowest_ionisation_energies": [1.5e-14, 1.6e-14]}, "kT = 10 eV": {"value": 6.1e-14, "with_the_methods'_highest_and_lowest_ionisation_energies": [5.8e-14, 6.1e-14]}}, "on_G₀W₀'s_levels": {"G₀W₀_levels_[binding_eV,kinetic_eV,electrons,make-up]": [[8.9, 9.7, 2, "99% Sb 5p"], [10.8, 11.6, 1, "48% Sb 5p, 30% H 1s"], [11.5, 12.0, 1, "49% Sb 5p, 36% H 1s"], [16.5, 8.2, 1, "71% Sb 5s, 26% H 1s"], [17.9, 7.8, 1, "82% Sb 5s"]], "BEB_cross_section_Å²": {"10 eV": 0.362, "12 eV": 1.12, "15 eV": 2.31, "20 eV": 3.77, "30 eV": 5.3, "50 eV": 5.83, "70 eV": 5.54, "100 eV": 4.92, "200 eV": 3.43, "500 eV": 1.82, "1000 eV": 1.06}, "its_peak": {"eV": 47, "Å²": 5.84}, "BEB_rate_coefficient_for_Maxwellian_electrons_m³_per_s": {"kT = 2 eV": 5.1e-16, "kT = 3 eV": 3.1e-15, "kT = 5 eV": 1.5e-14, "kT = 10 eV": 5.9e-14}, "agreement": "Its first level, at 8.86 eV, is 1% above ωB97M-V's vertical ionisation energy without its spin–orbit shift. Its peak is 1% below that on Hartree–Fock's levels, and its rate at kT = 3 eV is 12% below theirs."}, "in_ωB97M-V": {"dipole_moment_D": 0.21, "mean_polarisability_Å³": 6.81}, "atoms_in_ωB97X-D3(BJ)_Å": "Sb 0.000 0.000 0.000; H -1.524 -0.687 0.349", "run_times": ["ωB97X-D3(BJ) relaxations of a neutral species, with its vibrations, and its single points in four functionals and with spin–orbit coupling, and its ions at that structure, its Hartree–Fock orbitals and its dipole in small fields, in PySCF (2 atoms): 64 s on 4 vCPUs (AMD EPYC).", "ωB97X-D3(BJ) single points of a neutral and its cation, with the neutral's Hartree–Fock orbitals and G0W0 levels, in PySCF (2 atoms): 10 s on 4 vCPUs (AMD EPYC)."]}